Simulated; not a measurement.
{"formula": "MgZn2O3", "space_group": "Imm2", "property": "point defect", "of": {"defect": "Al on Zn's site"}, "method": {"name": "HSE06 supercell at one k-point, with the atoms held where r²SCAN left them after a search in PBEsol, and corrected for its size", "program": "VASP 6.6.1, with our DFT code for the band gap and the permittivities, and pydefect 0.10.1 for the correction"}, "notes": ["Charges from +1 to −1 were calculated, in a supercell of 54 atoms whose images lie 9.6 Å apart. There, at one mean-value k-point, away from Γ, VASP relaxed ten defect structures with PBEsol, and then, with r²SCAN, the best at each charge that the defect held. A relaxation stops, often at its first step in the second functional, once it is predicted to gain under 4 meV more in the first or 8 meV in the second, and that gain is counted. One that runs out of steps may have up to 50 meV left. The size correction (after Kumagai and Oba) uses a static permittivity of 7.5 to 7.8 by axis.", "Only the nearest neighbours are listed, so longer bonds may be left out.", "The remaining notes are on the crystal's structure and ground state.", "The gap of an oxide of Zn, Cd, In or tetravalent Sn in r²SCAN is often half the real one."], "caution": "Some of these results are doubtful; see the notes after them.", "structure": {"cell": {"a": 3.231, "b": 9.662, "c": 4.536}, "sites": [["Mg", "2a", 0, 0, 0], ["Zn", "4d", 0, 0.3333, 0.9961], ["O", "2b", 0, 0.5, 0.7443], ["O", "4d", 0, 0.1656, 0.7481]], "relaxed_in": "r²SCAN", "starting_structure": "a calculated one from the Alexandria database"}, "values": {"host_band_gap_eV": 3.21, "stable_charges": [1, 0], "transition_levels": [{"charges": "+1/0", "above_valence_band_eV": 3.14, "below_conduction_band_eV": 0.06, "kind": "shallow donor"}]}, "ground_state": {"method": "r²SCAN", "program": "our DFT code", "energy_above_hull_meV_per_atom": 47, "magnetic_order": "none"}, "notes_on_the_results": {"notes": ["VASP then ran HSE06 on two of the defect's structures and on the perfect cell, with the atoms held. Those are the states that were stable in r²SCAN or might become so, and the hybrid hasn't tested any other charge. The valence-band top is the perfect cell's highest level, moved by r²SCAN's step from its k-point to the true top, and the gap of 3.2 eV is HSE06's by our DFT code.", "As the Fermi level rises through the gap, the defect's charge goes from +1 to 0. (+1/0) is shallow: no deeper state of its electron was found, and a hydrogen-like model with a calculated band mass of 0.27 free-electron masses binds it by roughly 0.064 eV. No negative state was found to be stable in the gap.", "Counting from the valence-band top, the study from r²SCAN's energies, in the same gap, has (+1/0) shallow, about 0.064 eV from the conduction-band bottom by a hydrogen-like model.", "At a charge of +1, it has 4 O at 1.79 Å, where Zn had 4 O at 1.98 Å.", "In HSE06 some of the charge is in a band at a charge of 0, so that state is left out.", "At a charge of −1 the extra electrons spread widely from each of the search's usual starting structures that settled in PBEsol, whose conduction band lies too low. So four distorted starting structures were relaxed again at a k-point where that band lies 1.01 eV higher. None gave a settled structure with those electrons localised in the gap. A DX centre isn't ruled out.", "These further numbers aren't settled. A state at a charge of 0 isn't counted, since some of the charge is in a band. If it is counted, then by HSE06's own states, at +1 and 0, (+1/0) lies 0.45 eV inside the conduction band. The energy of so spread an electron depends on the cell. At its one k-point, the perfect crystal's lowest empty level lies 0.97 eV above the conduction-band bottom, and the electron gains up to 0.21 eV by exchange with itself.", "A shallow level's depth isn't the hybrid's own, since the model takes its mass and permittivity from the study in r²SCAN. HSE06 often makes so wide a gap too narrow, by a few tenths of an eV or, in the widest, by over 2 eV, so levels may lie further from one edge or both than is given, and one just inside the true gap may be missed."], "on_the_method": {"known_error": "Twenty donors' levels were 0.13 eV from measured ones on average, but the eight deeper than 0.1 eV were 0.3 off and the worst 1.2."}}, "run_times": {"this_property": ["Our DFT code, r²SCAN single point (6 atoms, 128 k-points): 6 s on 4 vCPUs (AMD EPYC).", "Our DFT code, HSE06 single point with band energies (6 atoms, 135 k-points, bands at 1 k-point): 20 s on 16 vCPUs (AMD EPYC).", "Our DFT code, r²SCAN single point with band energies (6 atoms, 243 k-points, bands at 4 k-points): 9 s on 4 vCPUs (AMD EPYC).", "Our DFT code, r²SCAN DFPT Γ-point phonons, permittivity and Born charges with their ground state (6 atoms, 192 k-points, further k-points of its own for the field's response): 48 s on 4 vCPUs (Intel Xeon 6975P-C).", "pydefect, finite-size charge corrections, 10 runs: 2 to 3 s each on 4 vCPUs, summing to 24 s.", "Its runs, timed or not, include those on the perfect crystal, and the semilocal search for the defect's structures."]}}